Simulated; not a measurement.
{"formula": "FeIr2Ge4", "space_group": "C2/m", "property": "magnetic moments under pressure", "method": {"name": "r²SCAN, from cells of slightly less and more volume with the shape and atoms relaxed, at 0 K", "program": "dft", "known_error": "In our tests of r²SCAN on three strongly magnetic metals, the net moment's fall with pressure was within 12% of the measured one in two of them, but three times too small in YFe₂, and in 29 crystals whose d ln m/d ln V was 1 or more, another meta-GGA found no magnetic order in half, and typically differed by a factor of two in the rest."}, "notes": ["The values leave out spin–orbit coupling.", "The remaining notes are on the crystal's structure and ground state.", "r²SCAN puts the magnetic metals Cr, Fe and Co too low in energy beside many of their compounds, so one that has been made can seem unstable, most of all where that element is among its competing phases.", "r²SCAN can give a metal moments that are too large, or that the real one lacks, and can choose the wrong order."], "caution": "The crystal's structure or ground state is in some doubt; see the notes after the results.", "structure": {"cell": {"a": 11.752, "b": 3.648, "c": 6.171, "beta": 116.18}, "sites": [["Fe", "2a", 0, 0, 0], ["Ir", "4i", 0.2482, 0, 0.2989], ["Ge", "4i", 0.1569, 0, 0.8386], ["Ge", "4i", 0.4089, 0, 0.7098]], "relaxed_in": "r²SCAN", "starting_structure": "a calculated one from the Alexandria database"}, "values": {"log_moment_slope_with_log_volume": 1.31, "hydrostatic_bulk_modulus_GPa": 103}, "ground_state": {"method": "r²SCAN", "program": "dft", "energy_above_hull_meV_per_atom": 110, "magnetic_order": "antiferromagnetic"}, "notes_on_the_results": {"notes": ["With 2% less and more volume (steps of 0.02 in ln V), and the shape and atoms relaxed, in the same magnetic order, the pressure changes by +2.16 and −1.94 GPa, which is a bulk modulus of 103 GPa. Each 1% of volume changes a by 0.39%, b by 0.36% and c by 0.22%, and the angles too.", "The integral of the spin density's size, which is 0.42 μB per atom, changes by −2.65% when squeezed and by +2.57% when stretched, so d ln m/d ln V is 1.31.", "The remaining notes are on the crystal's structure and ground state.", "The crystal's relaxation moved far from the starting structure."]}, "run_times": {"this_property": ["r²SCAN relaxation in a fixed cell, 7 runs (14 atoms, 392 k-points, spin-polarised): from 26 s (2 steps) to 1.7 min (6 steps) on 16 vCPUs, summing to 7.3 min."]}}